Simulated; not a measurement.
{"material": "amorphous SiO₂/largely crystalline HfO₂ with an oxide layer of 75% La and 25% Dy", "family": "dipole layers between amorphous silica and largely crystalline hafnia", "design": {"dopant": "La", "codopant": "Dy", "share": 25}, "added_cations_1e14_per_cm2": {"Dy": 1.81, "La": 5.44}, "method": "Learned potentials made this structure. NEP89 quenched the two films, and PET-MAD relaxed them, and then, with every mass set to 25 u, melted the middle of the stack at 5000 K, held it at 3200 K for 4.5 ps, cooled it to 1400 K in 9 ps and then to 100 K, and relaxed it. r²SCAN in our DFT code at 500 eV (PAW, Γ point, dipole correction) then relaxed it for up to 12 steps, towards 0.12 eV/Å. Atoms tagged 0 stayed where the potentials put them, and those tagged 2 moved as one body. The undoped stacks' and crystalline oxides' values were calculated beforehand in our DFT code, with the same PAW files. A threshold shift is the vacuum step of a blank, which is the same stack with a layer of HfO₂, less this stack's. The learned potential is poor for open 4f shells, so it melted Y in place of Dy, and only the DFT relaxation tells the two apart. There Dy is trivalent, with its 4f electrons held in the core, so their levels are left out of the gap.", "check_against_measurements": "This method missed its check: for six elements, differences between mean shifts were 0.32 V off, where 0.25 was allowed and predicting no change gives 0.44. That supports a large change's direction, and not its size. The other quantities are unchecked. Measured with Dy alone, in other stacks: about −0.25 V from a 1 nm cap, of which an unknown share reached the interface (Van Elshocht et al., Journal of Vacuum Science and Technology B 27, 209, 2009).", "limits": "There is no silicon channel, gate metal or fixed charge, and the layer was put at the interface by hand. The potentials have no explicit long-range electrostatics. PET-MAD's energies favour large dipoles more than r²SCAN's do, so it probably exaggerates differences between layers. The slab's free faces can set its gap. The melt's height is fixed by an assumed volume for each oxide, which the added thickness mostly repeats.", "note": "This is one small glass. Its step scatters from glass to glass by 0.6 to 1.2 V, depending on the layer, so only the mean of many is a prediction. A state's shares are as our DFT code divides it among the atoms, and another division would give other shares.", "caution": "Some of these results are doubtful; see the notes after them.", "zero_of_the_shifts": "The blank only adds HfO₂ to HfO₂, which should shift nothing, yet its vacuum step lies 0.26 ± 0.05 V from that of the stack with no layer, for an unknown cause. So the zero of these shifts is unsure by about that much, and those from the blank were mostly more negative than the measured ones.", "threshold_shift_of_all_cells_V": {"mean": -0.62, "standard_error": 0.06, "cells": 127, "mean_from_the_stack_with_no_layer": -0.359}, "r2SCAN": {"vacuum_step_hafnia_less_silica_eV": -0.918, "slab_gap_eV": 4.43, "highest_filled_state_shares": {"O": 0.92, "Si": 0.01, "Hf": 0.01, "La": 0.05, "Dy": 0.01}, "lowest_empty_state_shares": {"O": 0.43, "Si": 0.0, "Hf": 0.48, "La": 0.08, "Dy": 0.01}, "threshold_shift_V": -0.371, "largest_force_left_eV_per_angstrom": 0.089, "dopants": {"Dy": {"effective_coordination_number": 5.21, "oxygen_bond_angstrom": 2.234, "share_of_its_oxygens_on_Si": 0.5, "share_of_its_oxygens_on_Hf": 0.58}, "La": {"effective_coordination_number": 5.43, "oxygen_bond_angstrom": 2.444, "share_of_its_oxygens_on_Si": 0.22, "share_of_its_oxygens_on_Hf": 0.74}}, "Si_O_Si_bridges": 43, "oxygens_on_one_Si": 10, "O_O_bonds": 0}, "structure_from_the_learned_potentials": {"cell_angstrom": [10.5, 10.5, 29.0], "elements": "O O O Si O Si Si Si Si O O O Si O O Si O O Si O Si O O Si O Si O Si O Si O O O O O Si O O Si O Si O O O O O O Si O O O O O O O Si O Si Si Si Si O Si O O O O O Si O O O O Hf O Hf Hf O O O O O O O O O Hf Hf O O O Hf O Hf O O O O Hf O Hf O O O Hf O Hf Hf O O O O Hf Hf Hf O Hf Hf O Hf O O O Hf Hf Hf O O O Hf O Hf O O O O O O O O Hf O O O La O La Dy O La La O O O O O Dy O O La O O O La", "tags": "10100111100101111100001100001000111111010101001000010001111010110101010022122122122221112121112222212211211121221221111211112212122111212111122211111111111111111111", "positions_angstrom": [[2.862, 5.251, 10.105], [8.64, 5.703, 7.441], [1.964, 9.746, 9.058], [5.654, 4.928, 6.631], [6.681, 10.021, 8.741], [6.127, 1.029, 9.017], [1.565, 2.043, 13.873], [2.859, 6.339, 11.299], [1.602, 4.784, 9.169], [6.353, 4.644, 8.078], [8.553, 8.902, 7.323], [1.206, 2.44, 12.321], [1.719, 0.686, 8.422], [8.08, 4.809, 14.245], [8.191, 9.337, 12.054], [9.648, 9.449, 11.26], [4.882, 0.836, 10.025], [10.324, 7.982, 11.451], [2.967, 1.622, 5.853], [2.766, 3.223, 5.542], [8.082, 9.222, 8.82], [2.188, 3.916, 7.911], [7.596, 7.966, 9.797], [0.578, 2.457, 10.831], [8.873, 7.211, 5.294], [7.969, 4.474, 8.288], [9.904, 9.843, 5.282], [2.728, 4.519, 6.496], [2.326, 3.361, 14.469], [0.227, 0.651, 5.823], [0.451, 7.987, 6.664], [4.494, 1.259, 5.36], [5.653, 4.905, 13.128], [9.273, 9.874, 9.703], [8.243, 4.337, 9.876], [2.869, 8.44, 9.178], [1.371, 1.609, 9.705], [5.805, 9.224, 11.525], [8.563, 2.838, 5.9], [3.388, 10.037, 11.737], [8.208, 5.837, 5.87], [9.483, 2.233, 10.922], [2.876, 1.287, 7.447], [7.158, 1.963, 9.822], [8.455, 3.114, 7.514], [5.592, 3.574, 5.766], [9.194, 9.5, 16.705], [9.53, 8.482, 6.11], [0.432, 0.506, 7.439], [6.58, 5.996, 5.823], [1.726, 0.815, 5.161], [2.346, 7.704, 10.543], [4.114, 5.325, 6.757], [0.811, 6.047, 8.45], [7.326, 1.817, 5.485], [7.123, 8.36, 11.299], [5.358, 7.256, 14.271], [4.574, 9.9, 10.725], [5.619, 6.503, 12.886], [1.43, 6.865, 7.198], [6.898, 3.935, 13.577], [1.761, 5.754, 6.047], [8.057, 2.934, 10.736], [0.652, 3.995, 10.205], [8.563, 4.352, 5.214], [4.35, 6.647, 11.866], [5.712, 1.647, 7.598], [4.38, 8.851, 9.467], [5.797, 2.002, 6.028], [0.11, 0.001, 11.951], [2.737, 7.598, 7.828], [9.898, 2.016, 5.519], [8.272, 3.05, 22.026], [9.746, 10.049, 23.41], [1.359, 10.16, 17.918], [9.748, 3.05, 23.41], [1.909, 8.299, 22.307], [3.97, 2.751, 18.826], [0.542, 4.798, 23.778], [3.022, 6.549, 22.023], [6.44, 2.848, 17.633], [5.743, 6.551, 21.829], [8.601, 1.301, 23.839], [3.35, 4.8, 23.837], [8.27, 6.553, 22.027], [1.536, 2.974, 17.901], [5.848, 3.119, 19.635], [3.022, 4.623, 18.638], [0.541, 8.3, 23.781], [4.545, 4.736, 20.009], [5.742, 10.05, 21.829], [3.074, 8.296, 18.607], [6.739, 6.609, 18.125], [8.006, 8.229, 18.158], [0.496, 3.049, 21.822], [5.79, 1.299, 23.786], [3.024, 3.05, 22.022], [8.602, 8.302, 23.839], [4.496, 3.048, 23.413], [1.651, 1.209, 20.124], [7.159, 1.301, 22.314], [3.349, 1.3, 23.836], [6.161, 2.971, 14.658], [7.073, 8.3, 20.157], [7.161, 4.8, 22.313], [6.61, 1.286, 20.164], [5.939, 1.602, 16.035], [0.324, 10.156, 19.675], [0.493, 10.048, 21.824], [7.043, 4.676, 20.145], [0.494, 6.55, 21.824], [8.602, 4.802, 23.838], [5.777, 9.92, 19.694], [7.157, 8.301, 22.316], [1.911, 4.798, 22.307], [7.734, 0.911, 15.636], [1.017, 3.848, 16.023], [2.743, 1.262, 18.264], [9.698, 8.403, 19.313], [4.493, 10.049, 23.414], [1.679, 8.422, 20.191], [0.596, 5.637, 15.157], [2.762, 4.829, 16.623], [5.578, 6.469, 19.722], [1.91, 1.3, 22.306], [9.746, 6.55, 23.41], [4.565, 8.223, 19.993], [5.791, 4.799, 23.783], [9.531, 5.456, 18.933], [4.494, 6.548, 23.413], [5.745, 3.049, 21.828], [3.57, 9.964, 15.208], [8.612, 7.115, 16.533], [3.952, 6.453, 18.385], [3.348, 8.3, 23.835], [9.67, 8.065, 14.16], [0.541, 1.3, 23.778], [3.954, 10.343, 18.966], [1.585, 4.92, 20.059], [9.575, 1.039, 18.971], [0.33, 6.691, 19.673], [3.021, 10.05, 22.023], [8.27, 10.051, 22.026], [5.789, 8.3, 23.788], [10.175, 3.263, 19.531], [6.65, 9.668, 17.886], [3.151, 6.112, 14.751], [9.553, 1.157, 16.705], [1.89, 6.141, 12.569], [7.92, 4.971, 16.856], [0.392, 8.0, 16.145], [3.798, 1.114, 16.454], [9.655, 3.434, 16.985], [0.347, 2.046, 15.019], [2.248, 0.57, 14.023], [5.475, 10.312, 14.908], [1.661, 9.13, 12.476], [7.026, 6.982, 12.174], [3.401, 8.685, 16.692], [7.619, 9.109, 14.864], [2.345, 8.363, 14.419], [7.417, 3.226, 12.19], [1.432, 6.983, 18.056], [9.889, 6.2, 13.043]]}, "structure_after_r2SCAN": {"cell_angstrom": [10.5, 10.5, 29.0], "elements": "O O O Si O Si Si Si Si O O O Si O O Si O O Si O Si O O Si O Si O Si O Si O O O O O Si O O Si O Si O O O O O O Si O O O O O O O Si O Si Si Si Si O Si O O O O O Si O O O O Hf O Hf Hf O O O O O O O O O Hf Hf O O O Hf O Hf O O O O Hf O Hf O O O Hf O Hf Hf O O O O Hf Hf Hf O Hf Hf O Hf O O O Hf Hf Hf O O O Hf O Hf O O O O O O O O Hf O O O La O La Dy O La La O O O O O Dy O O La O O O La", "tags": "10100111100101111100001100001000111111010101001000010001111010110101010022122122122221112121112222212211211121221221111211112212122111212111122211111111111111111111", "positions_angstrom": [[2.918, 5.234, 10.052], [8.64, 5.703, 7.441], [1.984, 9.758, 9.076], [5.654, 4.928, 6.631], [6.681, 10.021, 8.741], [6.124, 1.021, 9.019], [1.71, 1.957, 13.772], [2.999, 6.334, 11.228], [1.619, 4.795, 9.162], [6.353, 4.644, 8.078], [8.553, 8.902, 7.323], [1.298, 2.408, 12.254], [1.719, 0.686, 8.422], [8.235, 4.8, 14.069], [8.315, 9.263, 12.008], [9.749, 9.409, 11.161], [4.914, 0.814, 10.071], [10.398, 7.929, 11.243], [2.967, 1.622, 5.853], [2.766, 3.223, 5.542], [8.082, 9.222, 8.82], [2.188, 3.916, 7.911], [7.652, 7.925, 9.732], [0.617, 2.467, 10.802], [8.873, 7.211, 5.294], [7.969, 4.474, 8.288], [9.904, 9.843, 5.282], [2.728, 4.519, 6.496], [2.532, 3.236, 14.353], [0.227, 0.651, 5.823], [0.451, 7.987, 6.664], [4.494, 1.259, 5.36], [5.747, 4.896, 13.076], [9.273, 9.908, 9.665], [8.264, 4.322, 9.866], [2.903, 8.458, 9.16], [1.393, 1.649, 9.659], [5.927, 9.175, 11.466], [8.563, 2.838, 5.9], [3.514, 9.884, 11.83], [8.208, 5.837, 5.87], [9.529, 2.225, 10.896], [2.876, 1.287, 7.447], [7.198, 1.942, 9.771], [8.455, 3.114, 7.514], [5.592, 3.574, 5.766], [9.444, 9.516, 16.533], [9.53, 8.482, 6.11], [0.432, 0.506, 7.439], [6.58, 5.996, 5.823], [1.726, 0.815, 5.161], [2.427, 7.69, 10.515], [4.114, 5.325, 6.757], [0.811, 6.047, 8.45], [7.326, 1.817, 5.485], [7.235, 8.308, 11.245], [5.492, 7.3, 14.094], [4.644, 9.85, 10.746], [5.748, 6.475, 12.75], [1.43, 6.865, 7.198], [7.006, 3.929, 13.484], [1.761, 5.754, 6.047], [8.094, 2.898, 10.686], [0.677, 4.026, 10.223], [8.563, 4.352, 5.214], [4.534, 6.604, 11.671], [5.712, 1.647, 7.598], [4.412, 8.872, 9.436], [5.797, 2.002, 6.028], [0.215, -0.052, 11.857], [2.737, 7.598, 7.828], [9.898, 2.016, 5.519], [8.607, 2.997, 21.776], [10.081, 9.996, 23.161], [1.752, 10.028, 17.703], [10.083, 2.996, 23.161], [2.244, 8.246, 22.058], [4.325, 2.69, 18.543], [0.877, 4.744, 23.529], [3.357, 6.496, 21.773], [6.836, 2.746, 17.434], [6.078, 6.498, 21.579], [8.936, 1.247, 23.59], [3.685, 4.746, 23.587], [8.605, 6.499, 21.777], [1.831, 2.927, 17.733], [6.188, 3.056, 19.398], [3.348, 4.549, 18.432], [0.876, 8.247, 23.532], [4.879, 4.668, 19.788], [6.077, 9.996, 21.58], [3.424, 8.27, 18.334], [7.061, 6.563, 17.907], [8.284, 8.222, 17.916], [0.83, 2.995, 21.573], [6.125, 1.246, 23.536], [3.359, 2.996, 21.773], [8.936, 8.248, 23.59], [4.831, 2.995, 23.163], [1.992, 1.142, 19.887], [7.494, 1.247, 22.065], [3.684, 1.247, 23.586], [6.323, 2.999, 14.61], [7.41, 8.279, 19.903], [7.496, 4.747, 22.063], [6.955, 1.23, 19.932], [6.169, 1.531, 15.87], [0.666, 10.094, 19.436], [0.828, 9.995, 21.574], [7.398, 4.602, 19.887], [0.828, 6.497, 21.574], [8.937, 4.749, 23.589], [6.092, 9.889, 19.463], [7.492, 8.248, 22.066], [2.246, 4.745, 22.058], [7.952, 0.876, 15.363], [1.267, 3.801, 15.87], [3.044, 1.213, 18.049], [10.046, 8.354, 18.994], [4.828, 9.996, 23.164], [2.015, 8.367, 19.951], [0.73, 5.569, 15.068], [3.031, 4.753, 16.437], [5.888, 6.412, 19.483], [2.245, 1.247, 22.057], [10.081, 6.497, 23.161], [4.898, 8.178, 19.733], [6.125, 4.746, 23.534], [9.876, 5.486, 18.626], [4.828, 6.495, 23.164], [6.08, 2.995, 21.579], [3.849, 9.914, 14.977], [8.724, 7.192, 16.159], [4.276, 6.379, 18.152], [3.683, 8.246, 23.585], [10.111, 8.118, 13.912], [0.876, 1.247, 23.529], [4.285, 10.326, 18.751], [1.906, 4.883, 19.827], [9.919, 0.991, 18.769], [0.698, 6.661, 19.417], [3.356, 9.997, 21.774], [8.605, 9.997, 21.777], [6.124, 8.246, 23.538], [10.453, 3.243, 19.319], [6.94, 9.668, 17.634], [3.412, 6.195, 14.749], [9.682, 1.184, 16.526], [2.082, 6.179, 12.539], [8.234, 4.959, 16.632], [0.6, 8.003, 16.0], [4.073, 1.04, 16.229], [9.919, 3.402, 16.857], [0.479, 2.019, 14.884], [2.348, 0.479, 13.939], [5.734, 10.307, 14.638], [1.678, 9.003, 12.481], [7.18, 6.912, 12.082], [3.95, 8.62, 16.463], [7.865, 9.109, 14.661], [2.509, 8.332, 14.4], [7.44, 3.152, 12.128], [1.803, 6.953, 17.796], [10.086, 6.145, 12.929]]}, "notes_on_the_results": {"known_limit": "Where our DFT code holds a lanthanide's 4f shell in the core, it uses pslibrary's PAW files with an added f projector. That projector was set by agreement with VASP, so a repeat in VASP isn't wholly independent. "}, "run_times": ["melt and quench of 2 cells with the learned potential PET-MAD, 64 runs (164 atoms): 2,838 to 6,521 s each on 4 vCPUs (AMD EPYC, Intel Xeon).", "r²SCAN relaxation in our DFT code, 127 runs (164 atoms): 148 to 838 s each on 16 vCPUs (AMD EPYC, Intel Xeon).", "HSE06 single point in our DFT code, 4 runs (164 atoms): 502 to 893 s each on 16 vCPUs (AMD EPYC, Intel Xeon)."]}